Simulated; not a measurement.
{"formula": "Ge4Se3S", "space_group": "P-1", "property": "a dopant's or impurity's charge states, levels and formation energy", "of": {"defect": "N on S's site"}, "series": ["Guests on S's site in Ge4Se3S (P-1)", "N on S's site in different crystals"], "results": {"r²SCAN+rVV10": {"method": {"name": "r²SCAN+rVV10 supercell at one k-point, searched from several starting structures in PBEsol, corrected for its size, and set against HSE06's band edges, with the energies of the states that are stable or nearly so from a larger supercell of 144 atoms at four k-points", "program": "VASP 6.6.1 for the supercells and the alignment of the band edges, and our DFT code for the host's permittivities, gap in HSE06 and competing phases, with our own scripts for the search, the relaxations and the size correction", "known_error": "As it's run here, 23 levels of single acceptors were 0.20 eV from measured ones on average, or 48% of their mean depth, and mostly too deep. It gave no value for 1 more, which may be the harder ones. The tests of the method as it's run here weren't blind: the calculation, and our rules for which values count, were refined after results on those cases had been seen, though nothing was fitted to them. With earlier builds and no larger supercell, a blind test missed our pass mark on 15 acceptors, whose depths were 0.20 eV from measured ones on average (75% of the mean depth), and mostly too large. Localised holes have come out as much as 0.8 eV too deep, which for Zn in Ga₂O₃ was 108% of the measured depth. Formation energies were checked only for 8 interstitial 3d metals in Si, and were 0.43 eV (16%) from measured ones on average, and mostly too low.", "formation_energies": "They are VASP's, all raised by 0.14 eV, which is our DFT code's difference from it on single points at a charge of −1, each with its own elements. That is because VASP's PAW files here are lighter."}, "values": {"host_band_gap_in_HSE06_eV": 1.46, "stable_charges": [0, -1], "further_charges_may_be_stable": true, "transition_levels": [{"charges": "0/-1", "rests_on": "the carrier's orbital in the distorted cell without it, which avoids self-interaction", "above_valence_band_eV": 0.17, "below_conduction_band_eV": 1.28}], "formation_energy_with_fermi_level_at_valence_band_top_eV": {"+1": 2.63, "0": 2.47, "-1": 2.64}, "formation_energy_with_fermi_level_in_mid_gap_eV": 1.92, "growth_for_these_energies": {"favours_the_defect": "most", "chemical_potentials_from_elements_at_0_K_eV": {"N": -1.03, "S": -0.6}, "in_equilibrium_with": ["the phases into which the crystal would decompose, in its place", "elemental Ge", "N₂ gas at 1000 K and 1 bar", "solid GeS₂ from the Materials Project"]}, "unpaired_electrons": {"0": 1, "-1": 0}}, "bader_charges": {"method": "Bader's partition of r²SCAN+rVV10's density in our DFT code, on VASP's structures and spins, in units of e. They are usually much smaller than formal charges.", "by_the_cell's_charge": {"−1": {"guest": -1.55, "atom_that_it_replaces": -0.86, "nearest_neighbours": [{"element": "Ge", "count": 3, "mean_charge": 0.87, "in_the_perfect_crystal": 0.74}]}}}, "second_code": {"method": "Our DFT code repeated the stable states in r²SCAN+rVV10 as single points on VASP's structures and spins, with its own PAW files and its own energies of the elements. It then searched each for a lower electronic state, with the spin free and the atoms held. The structures, the band edges, any change in a larger supercell and any hydrogen-like estimate are taken from the first calculation, so those aren't checked. For a localised carrier only the closed shell at its structure was repeated, since its energy is taken from that.", "levels_above_valence_band": {"(0/−1)": {"VASP_eV": 0.17, "dft_eV": 0.19, "difference_as_percent_of_the_gap": 1.1}}, "formation_energy_from_the_elements_in_mid_gap": {"VASP_eV": 1.35, "dft_eV": 1.49, "difference_as_percent": 10.2}, "search_by_charge": {"−1": "It found no state more than 0.05 eV lower."}}}, "HSE06": {"method": {"name": "HSE06 supercell at one k-point, with the atoms relaxed from where r²SCAN+rVV10 left them after a search in PBEsol, and corrected for its size, with r²SCAN+rVV10's changes of energy in a larger supercell of 144 atoms at four k-points", "program": "Our DFT code, after the semilocal runs in VASP 6.6.1, with our own scripts for the search, the relaxations and the size correction", "known_error": "As it's run here, 22 levels of single acceptors were 0.12 eV from measured ones on average, or 29% of their mean depth. It gave no value for 2 more, which may be the harder ones. The tests of the method as it's run here weren't blind: the calculation, and our rules for which values count, were refined after results on those cases had been seen, though nothing was fitted to them. It usually binds a localised hole less deeply than the study in r²SCAN does."}, "values": {"host_band_gap_eV": 1.46, "stable_charges": [0, -1], "further_charges_may_be_stable": true, "transition_levels": [{"charges": "0/-1", "above_valence_band_eV": 0.14, "below_conduction_band_eV": 1.32}]}}, "DD-RSH-CAM": {"method": {"name": "DD-RSH-CAM supercell at one k-point, with the atoms relaxed from where r²SCAN+rVV10 left them after a search in PBEsol, and corrected for its size, with r²SCAN+rVV10's changes of energy in a larger supercell of 144 atoms at four k-points", "program": "Our DFT code, after the semilocal runs in VASP 6.6.1, with our own scripts for the search, the relaxations and the size correction", "known_error": "As it's run here, 20 levels of single acceptors were 0.53 eV from measured ones on average, or 122% of their mean depth, and mostly too deep. We count that as a miss. It gave no value for 4 more, which may be the harder ones. The tests of the method as it's run here weren't blind: the calculation, and our rules for which values count, were refined after results on those cases had been seen, though nothing was fitted to them. Localised holes have come out over 1 eV too deep, which for Li in MgO is over 150% of the measured depth."}, "values": {"host_band_gap_eV": 1.41, "stable_charges": [0, -1], "further_charges_may_be_stable": true, "transition_levels": [{"charges": "0/-1", "above_valence_band_eV": 0.17, "below_conduction_band_eV": 1.24}]}}}, "formation_energy_from_the_elements_in_mid_gap": {"about": "The guest comes from its element at 0 K, and any atom that it replaces returns to its own, so no compound limits their chemical potentials. The Fermi level is in the middle of HSE06's gap, and each method has its own lowest charge there. The elements have r²SCAN's structures and magnetic orders in each method, but for weak moments and moves worth under 0.05 eV, and any change that r²SCAN found in a larger supercell is added in each. Unless it's noted otherwise, the r²SCAN and rev-vdW-DF2 values are VASP's, shifted by our DFT code's difference from it on single points in r²SCAN. The HSE06 value comes from the same code and supercells as its levels, with no dispersion forces. The rev-vdW-DF2 value comes from single points in VASP on r²SCAN's structures and spins, at each charge within 0.5 eV of the lowest in r²SCAN. HSE06's and rev-vdW-DF2's formation energies haven't been checked against measurements.", "r²SCAN+rVV10": {"program": "VASP, shifted towards our DFT code", "charge": -1, "energy_eV": 1.49}, "HSE06": {"program": "our DFT code", "charge": -1, "energy_eV": 1.67, "by_charge_with_fermi_level_at_valence_band_top_eV": {"0": 2.26, "−1": 2.4}}, "rev-vdW-DF2": {"program": "VASP, shifted towards our DFT code", "charge": -1, "energy_eV": 1.6}, "agreement": {"on_the_sign": "they agree", "spread_eV": 0.18, "spread_as_percent_of_the_mean_size": 11}}, "explaining_quantities": {"about": "These are for the first supercell, and the charges that came out stable, except those whose energy is only an estimate. Each functional relaxes from the last one's structure, and stops once it's predicted to gain under 8 meV more (16 in r²SCAN, after its first step), so distances may be a few hundredths of an Å off its own minimum, or still the last one's. One k-point can split bonds that should be equal, by as much as 6% for a soft centre in a narrow gap, and so a splitting of that size doesn't show a real distortion. A guest's move off its site may be false too. Orbitals are Kohn–Sham ones at the supercell's one k-point, which misses the band edges, and count from that functional's own valence-band top with no correction for the cell's charge, so they aren't transition levels. The nearest atoms needn't all be bonded.", "host_band_edges_on_r²SCAN+rVV10's_structure_with_the_mean_potentials_aligned": {"r²SCAN+rVV10": {"valence_band_top_eV": 0.0, "conduction_band_bottom_eV": 1.1}, "HSE06": {"valence_band_top_eV": -0.16, "conduction_band_bottom_eV": 1.3}}, "host_static_permittivity_in_r²SCAN_principal_values": [17.0, 17.6, 21.9], "r²SCAN+rVV10": {"moments_and_shares": "within VASP's atomic spheres", "nearest_atoms_of_the_replaced_atom_Å": {"Ge": [2.44, 2.44, 2.44]}, "by_charge": {"0": {"nearest_atoms_Å": {"Ge": [1.87, 1.95, 1.95]}, "guest_off_its_site_Å": 0.44, "largest_move_of_a_host_atom_Å": 0.52, "percent_of_the_trapped_carrier_on_the_guest": 12}, "-1": {"no_atom_moved_in_this_functional": true, "nearest_atoms_Å": {"Ge": [1.93, 1.94, 1.94]}, "guest_off_its_site_Å": 0.39, "largest_move_of_a_host_atom_Å": 0.44, "the_cell's_moment_μB": 0, "highest_filled_orbital": {"eV": -0.09, "percent_on_the_guest": 5}, "lowest_empty_orbital": {"eV": 1.3, "percent_on_the_guest": 0}}}}, "HSE06": {"moments_and_shares": "Hirshfeld's and Voronoi's, in our DFT code", "nearest_atoms_of_the_replaced_atom_Å": {"Ge": [2.43, 2.43, 2.43]}, "by_charge": {"+1": {"is_settled": false, "nearest_atoms_Å": {"Ge": [1.86, 1.93, 1.93]}, "guest_off_its_site_Å": 0.47, "largest_move_of_a_host_atom_Å": 0.56, "the_cell's_moment_μB": 0, "highest_filled_orbital": {"eV": -0.2, "percent_on_the_guest": 1}, "lowest_empty_orbital": {"eV": 0.28, "percent_on_the_guest": 8}}, "0": {"nearest_atoms_Å": {"Ge": [1.87, 1.94, 1.94]}, "guest_off_its_site_Å": 0.42, "largest_move_of_a_host_atom_Å": 0.49, "the_cell's_moment_μB": 1, "moment_on_the_guest_μB": 0.13, "highest_filled_orbital": {"eV": -0.14, "percent_on_the_guest": 3}, "lowest_empty_orbital": {"eV": 0.46, "percent_on_the_guest": 11}}, "-1": {"nearest_atoms_Å": {"Ge": [1.92, 1.92, 1.92]}, "guest_off_its_site_Å": 0.39, "largest_move_of_a_host_atom_Å": 0.44, "the_cell's_moment_μB": 0, "highest_filled_orbital": {"eV": -0.1, "percent_on_the_guest": 4}, "lowest_empty_orbital": {"eV": 1.67, "percent_on_the_guest": 1}}}}, "DD-RSH-CAM": {"moments_and_shares": "Hirshfeld's and Voronoi's, in our DFT code", "nearest_atoms_of_the_replaced_atom_Å": {"Ge": [2.44, 2.44, 2.44]}, "by_charge": {"+1": {"is_settled": false, "nearest_atoms_Å": {"Ge": [1.88, 1.93, 1.93]}, "guest_off_its_site_Å": 0.41, "largest_move_of_a_host_atom_Å": 0.55, "the_cell's_moment_μB": 0, "highest_filled_orbital": {"eV": -0.17, "percent_on_the_guest": 1}, "lowest_empty_orbital": {"eV": 0.29, "percent_on_the_guest": 5}}, "0": {"nearest_atoms_Å": {"Ge": [1.87, 1.94, 1.94]}, "guest_off_its_site_Å": 0.43, "largest_move_of_a_host_atom_Å": 0.5, "the_cell's_moment_μB": 1, "moment_on_the_guest_μB": 0.12, "highest_filled_orbital": {"eV": -0.12, "percent_on_the_guest": 3}, "lowest_empty_orbital": {"eV": 0.46, "percent_on_the_guest": 9}}, "-1": {"nearest_atoms_Å": {"Ge": [1.92, 1.92, 1.92]}, "guest_off_its_site_Å": 0.39, "largest_move_of_a_host_atom_Å": 0.45, "the_cell's_moment_μB": 0, "highest_filled_orbital": {"eV": -0.1, "percent_on_the_guest": 3}, "lowest_empty_orbital": {"eV": 1.62, "percent_on_the_guest": 1}}}}}, "structure": {"host": {"relaxed_in": "r²SCAN+rVV10", "relaxed_by": "our DFT code", "cell": {"a": 5.879, "b": 5.879, "c": 11.485, "alpha": 101.76, "beta": 102.22, "gamma": 100.71}, "sites": [["Ge", "2i", 0.1277, 0.246, 0.1248], ["Ge", "2i", 0.2418, 0.616, 0.6208], ["Ge", "2i", 0.2437, 0.8702, 0.3798], ["Ge", "2i", 0.3627, 0.2547, 0.8678], ["Se", "2i", 0.2075, 0.697, 0.1512], ["Se", "2i", 0.2975, 0.8064, 0.8498], ["Se", "2i", 0.3033, 0.2989, 0.3545], ["S", "2i", 0.1889, 0.2112, 0.6502]], "starting_structure": "an ordered model of a disordered alloy, made by putting other elements into a structure from the Materials Project or the Crystallography Open Database and relaxing it with the learned potential PET-OMat"}, "defect_in_r²SCAN+rVV10": {"supercell_vectors_Å": [[-11.759, 0.017, -0.021], [3.539, -2.952, -10.849], [-3.71, -11.548, 0.007]], "the_16_nearest_atoms_from_the_guest_by_charge_Å": {"0": [["Ge", 0.64, -0.52, 1.68], ["Ge", 0.21, 1.86, -0.56], ["Ge", -1.78, -0.54, -0.56], ["Se", -2.62, -0.25, 1.9], ["Se", -0.2, 2.62, 1.91], ["Se", 0.83, -3.0, 1.91], ["Se", 3.12, -0.23, 1.95], ["Se", -1.98, -3.17, -0.27], ["Se", 2.76, 2.54, -0.24], ["Ge", -1.73, 1.51, -3.1], ["Ge", 3.76, -0.63, -0.54], ["Ge", 1.33, -3.61, -0.59], ["Ge", 1.72, -1.47, -3.18], ["Se", 1.64, 1.08, -3.42], ["S", -0.67, -1.84, -3.46], ["Se", -3.16, 2.62, -0.19]], "-1": [["Ge", 0.49, -0.4, 1.83], ["Ge", 0.15, 1.86, -0.52], ["Ge", -1.8, -0.49, -0.51], ["Se", -2.7, -0.22, 2.01], ["Se", -0.25, 2.7, 2.0], ["Se", 0.84, -3.03, 1.89], ["Se", 3.13, -0.25, 1.9], ["Se", -2.01, -3.14, -0.26], ["Se", 2.73, 2.56, -0.25], ["Ge", 3.75, -0.6, -0.54], ["Ge", 1.67, -1.44, -3.15], ["Ge", 1.28, -3.6, -0.55], ["Ge", -1.77, 1.55, -3.07], ["Se", 1.61, 1.11, -3.41], ["S", -0.72, -1.81, -3.45], ["Se", -3.15, 2.64, -0.24]]}}}, "notes": {"on all the methods": ["Charges from +1 to −1 were calculated, in a supercell of 64 atoms whose images lie 11.8 Å apart. There, at one mean-value k-point, away from Γ, VASP relaxed 36 defect structures with PBEsol, and then, with r²SCAN+rVV10, the best at each charge that the defect held. A relaxation stops, often at its first step in the second functional, once it is predicted to gain under 4 meV more in the first or 8 meV in the second (16 after its first step), and that gain is counted. One that runs out of steps may have up to 50 meV left. The size correction (after Kumagai and Oba) uses a static permittivity of 17 to 22 by axis. Of the structures in PBEsol, 20 began from random distortions, at charges of +1, 0 and −1, and one of these came to no usable end. Where PBEsol left other forms near the best there, the lowest few were relaxed in r²SCAN+rVV10 too. That stage found no clearly lower state that is counted.", "Only the nearest neighbours are listed, so longer bonds may be left out.", "Every value leaves out spin–orbit coupling, which in r²SCAN+rVV10 hardly changes the host's gap.", "The host was relaxed with its symmetry kept. On a coarser k-mesh that both codes took, VASP's gap with the supercell's PAW files differs from our DFT code's in HSE06 by −0.006 eV (−0.4%), and in DD-RSH-CAM by +0.026 eV (+1.8%).", "DD-RSH-CAM's share of exact exchange comes from the electronic permittivity in r²SCAN, and wasn't made self-consistent.", "The search can still miss a lower structure. In 91 settled defects of a random sample, twelve further random starting structures at each charge that they held lowered the least energy at some Fermi level by over 0.1 eV in 11, in r²SCAN's first supercell. The median of those falls was 0.4 eV (17% of the gap), and the largest 1.9 eV. Counting unstable charges too, 27 of 424 states fell by over 0.1 eV. This record's values include no such further random structures.", "To scale any error here, 0.1 eV is 6.9% of this crystal's gap in HSE06. The tests and other runs of ours that the methods' notes cite mostly used earlier builds of the programs."], "on r²SCAN+rVV10": ["Aligned by the mean electrostatic potential, HSE06's valence-band top lies 0.16 eV below r²SCAN+rVV10's, and its conduction-band bottom 0.19 eV above r²SCAN+rVV10's, whose gap is 1.10 eV with the supercell's settings. Unless it is said below, a deep level stays put while those edges move, so its depth changes by that edge's shift.", "With r²SCAN+rVV10, VASP also relaxed the states that are stable or nearly so in a larger supercell, of 144 atoms whose images lie 15.6 Å apart, and corrected them likewise. That changed their energies by −0.14 eV at +1, −0.04 eV at 0, −0.01 eV at 0 with the hole trapped and −0.01 eV at −1. In that cell they and the perfect crystal were last relaxed with four k-points in place of one, which by itself changed their energies by up to 0.01 eV, except that a state with a trapped or a widely spread carrier kept one, and takes that change from a state without it. The results include those changes, while the structures and the relaxation that follows a capture are the first cell's. Any other charge takes the change of the nearest one that was repeated without a trapped carrier. Counting from the valence-band top, the first cell alone gave (0/−1) at 0.17 eV.", "At the level (0/−1) the hole is localised on and around one Ge (one with 1 N and 2 Se neighbours), though it is at the point of spreading. Its energy is taken from the orbital that it empties, in the distorted cell with that orbital filled, since r²SCAN would spread it out, and moves with the valence-band top from r²SCAN to HSE06. It isn't known whether the defect can turn positive, since no starting structure put a second hole into the first one's distortion.", "At a charge of −1, it has 3 Ge at 1.94 Å, where S had 3 Ge at 2.44 Å, and lies 0.4 Å off the site. At a charge of 0 the defect has the localised hole. 26% of its orbital is on one Ge, with 12% on one N and 18% in all on two Se nearby. The Ge's bond to N, of 1.93 Å, shortens by 0.06 Å, and its 2 bonds to Se, of 2.65 Å, shorten by 0.14 Å. The Ge moves 0.27 Å relative to those neighbours.", "These energies put the crystal 31 meV per atom above its competing phases of other formulas, so it is taken as level with them, which narrows the chemical potentials' range or fixes them.", "The following capture's numbers are only for information, and aren't settled, since the carrier is loosely trapped, and in an earlier test in GaN such a one's emission came out 0.8 eV too low, or 23% of its gap. At a charge of 0 the defect can capture an electron from the conduction-band bottom, which frees 1.28 eV. The atoms then move, by 3.5 amu^½ Å in mass-weighted distance, and give 0.48 eV to phonons, so the emission peaks at 0.81 eV. Of that relaxation, 0.06 eV is the correction for the cell's size, mostly for the ions' polarisation beyond it. The motion and its forces are only those within the cell. By the forces that set off that motion, the phonons' mean energy is 35 meV, and so the Huang–Rhys factor is 14. That makes the band 0.30 eV wide at half its height in the cold, and 0.40 eV at 300 K. The two states' parabolas cross 0.34 eV up, which is the classical barrier to capture without light. Any error in HSE06's gap passes into these energies.", "N₂ is taken as no richer than at 1000 K and 1 bar, and all else is at 0 K.", "At a charge of +1, where it isn't stable, the last carriers may be the band's own, which only so small a cell holds near the defect. At a charge of 0 the hole is no deeper than so loose a carrier can come out too deep, so it may not be localised at all. In GaN, two holes that spread as far over their neighbours as this one still came out about 0.2 eV too deep, or 6% of its gap, in the larger supercell.", "The chemical potentials rest on energies at 0 K in r²SCAN+rVV10, by our DFT code, of the elements, the host and any competing phases, each relaxed within its symmetry and searched for lower magnetic states in small cells. Those phases were picked from lists of known and predicted crystals by earlier calculations and learned potentials' estimates, so one may have been missed. Unmeasured cells that seem to be only the host with a little of the guest weren't counted."], "on HSE06": ["Our DFT code then relaxed the perfect cell and four of the defect's structures in HSE06, on the same lattice but without dispersion forces. The perfect cell's atoms moved by up to 0.02 Å, which gained 0.02 eV, and the defect's structures were given the same moves beforehand. The valence-band top and the gap of 1.47 eV are HSE06's by our DFT code for the crystal's own cell, whose atoms were relaxed likewise, but on a k-mesh and with its symmetry kept. That widened the gap by 0.01 eV.", "A charge of +1 isn't counted, since its last carriers may belong to the host, and stay near the defect only in so small a cell. But it may be a real state of the defect.", "At each structure's end our DFT code searched for a lower electronic state, with the net spin free. The atoms were held in that search, so it can miss a state that is lower only once they have moved. For the states that count it found none more than 0.03 eV lower.", "With r²SCAN+rVV10, VASP also relaxed the states that are stable or nearly so in a larger supercell, of 144 atoms whose images lie 15.6 Å apart, and corrected them likewise. That changed their energies by −0.14 eV at +1, −0.01 eV at 0 and −0.01 eV at −1. In that cell they and the perfect crystal were last relaxed with four k-points in place of one, which by itself changed their energies by up to 0.01 eV, except that a state with a trapped or a widely spread carrier kept one, and takes that change from a state without it. HSE06 wasn't run in that cell, and its energies at those charges are given the same changes. Any other charge takes the change of the nearest one that was repeated without a trapped carrier. Where its own hole is spread and not trapped, that state takes the change of the one without it.", "As the Fermi level rises through the gap, the defect's charge seems to go from +1 to 0, then −1. (+1/0) isn't settled, and came out 0.08 eV above the valence-band top and 1.39 eV below the conduction-band bottom. (0/−1) lies 0.14 eV above the valence-band top and 1.32 eV below the conduction-band bottom.", "Counting from the valence-band top, the study from r²SCAN+rVV10's energies, in HSE06's gap of 1.46 eV on r²SCAN's structure, has (0/−1) at 0.17 eV. That study's energy at a charge of 0 isn't plain r²SCAN's, whose self-interaction tends to spread a carrier. The trapped hole's energy is taken from its orbital, as calculated in the same structure without that carrier.", "At a charge of −1, it has 3 Ge at 1.92 Å, where S had 3 Ge at 2.43 Å, and lies 0.4 Å off the site. At a charge of 0, with one unpaired electron and 39% of the atoms' spin on one Ge and one N, it has 3 Ge at 1.87 to 1.94 Å, where S had 3 Ge at 2.43 Å, and lies 0.4 Å off the site. At a charge of +1, it has 3 Ge at 1.86 to 1.93 Å, where S had 3 Ge at 2.43 Å, and lies 0.5 Å off the site.", "The defect's own relaxation in HSE06 gained 0.05 eV at +1, 0.03 eV at 0 and 0.01 eV at −1.", "No starting structure put a second hole into the first one's distortion, so a state with two may lie lower than any here, which would deepen its level or add one."], "on DD-RSH-CAM": ["Our DFT code then relaxed the perfect cell and four of the defect's structures in DD-RSH-CAM, on the same lattice but without dispersion forces. The perfect cell's atoms moved by up to 0.02 Å, which gained 0.01 eV, and the defect's structures were given the same moves beforehand. The valence-band top and the gap of 1.41 eV are DD-RSH-CAM's by our DFT code for the crystal's own cell, whose atoms were relaxed likewise, but on a k-mesh and with its symmetry kept. That hardly changed the gap. DD-RSH-CAM's share of exact exchange falls from 100% at short range to 8% at long range, which is the inverse of the crystal's electronic permittivity, and is half way between at 0.4 Å.", "A carrier is widely spread in the hybrid. In so small a cell such a hole's exchange with itself and the size correction tend to make its level too deep, and it may really be shallow. The levels beside a charge of +1 aren't settled.", "A charge of +1 isn't counted, since its last carriers are probably the band's own, which only so small a cell holds near the defect.", "At each structure's end our DFT code searched for a lower electronic state, with the net spin free. The atoms were held in that search, so it can miss a state that is lower only once they have moved. For the states that count it found none more than 0.03 eV lower.", "With r²SCAN+rVV10, VASP also relaxed the states that are stable or nearly so in a larger supercell, of 144 atoms whose images lie 15.6 Å apart, and corrected them likewise. That changed their energies by −0.14 eV at +1, −0.01 eV at 0 and −0.01 eV at −1. In that cell they and the perfect crystal were last relaxed with four k-points in place of one, which by itself changed their energies by up to 0.01 eV, except that a state with a trapped or a widely spread carrier kept one, and takes that change from a state without it. DD-RSH-CAM wasn't run in that cell, and its energies at those charges are given the same changes. Any other charge takes the change of the nearest one that was repeated without a trapped carrier. Where its own hole is spread and not trapped, that state takes the change of the one without it.", "Counting from the valence-band top, the study from r²SCAN+rVV10's energies, in HSE06's gap of 1.5 eV, has (0/−1) at 0.17 eV. That puts (0/−1) 1.28 eV below HSE06's conduction-band bottom. That study's energy at a charge of 0 isn't plain r²SCAN's, whose self-interaction tends to spread a carrier. The trapped hole's energy is taken from its orbital, as calculated in the same structure without that carrier.", "At a charge of −1, it has 3 Ge at 1.92 Å, where S had 3 Ge at 2.43 Å, and lies 0.4 Å off the site. At a charge of 0, with one unpaired electron and 35% of the atoms' spin on one Ge and one N, it has 3 Ge at 1.87 to 1.94 Å, where S had 3 Ge at 2.43 Å, and lies 0.4 Å off the site. At a charge of +1, it has 3 Ge at 1.88 to 1.93 Å, where S had 3 Ge at 2.43 Å, and lies 0.4 Å off the site.", "The defect's own relaxation in DD-RSH-CAM gained 0.04 eV at +1, 0.03 eV at 0 and 0.02 eV at −1. At a charge of +1 a carrier has a wide orbital, which in so small a cell gains up to 0.13 eV too much by exchange with itself, so it may be bound that much less.", "The atoms then move, by 2.8 amu^½ Å in mass-weighted distance, and give 0.28 eV to phonons, so the emission peaks at 0.96 eV. Of that relaxation, 0.06 eV is the correction for the cell's size, mostly for the ions' polarisation beyond it. The motion and its forces are only those within the cell. By the forces that set off that motion, the phonons' mean energy is 36 meV, and so the Huang–Rhys factor is 7.9. That makes the band 0.24 eV wide at half its height in the cold, and 0.31 eV at 300 K. The two states' parabolas cross 0.81 eV up, which is the classical barrier to capture without light. Any error in DD-RSH-CAM's gap passes into these energies. Stiff modes rule the phonons' mean energy, so the Huang–Rhys factor is a lower bound. This hybrid's light, as it's calculated here, wasn't checked against measurement. This capture's relaxation rests on one k-point in the first supercell, and has no usable check on more. ", "No starting structure put a second hole into the first one's distortion, so a state with two may lie lower than any here, which would deepen its level or add one."]}, "run_times": ["HSE06 single point, with a search for lower states, in our DFT code (64 atoms): 572 s on 8 vCPUs (AMD EPYC).", "HSE06 relaxation, with a search for lower states, in our DFT code, 5 runs (64 atoms): 655 to 2,564 s each on 8 vCPUs (AMD EPYC, Intel Xeon).", "HSE06 band edges of the host in our DFT code, 2 runs (16 atoms): 36 to 104 s each on 16 vCPUs (AMD EPYC, Intel Xeon).", "HSE06 relaxation of the host's own cell in our DFT code (16 atoms): 236 s on 8 vCPUs (Intel Xeon).", "DD-RSH-CAM single point, with a search for lower states, in our DFT code, 2 runs (64 atoms): 527 to 1,963 s each on 8 vCPUs (Intel Xeon).", "DD-RSH-CAM relaxation, with a search for lower states, in our DFT code, 5 runs (64 atoms): 1,214 to 5,276 s each on 8 vCPUs (Intel Xeon).", "DD-RSH-CAM band edges of the host in our DFT code, 2 runs (16 atoms): 76 to 142 s each on 16 vCPUs (AMD EPYC, Intel Xeon).", "DD-RSH-CAM relaxation of the host's own cell in our DFT code (16 atoms): 495 s on 8 vCPUs (Intel Xeon).", "HSE06 single point of a reference in our DFT code, 2 runs (2 to 32 atoms): 8 to 83 s each on 8 vCPUs (AMD EPYC).", "r²SCAN+rVV10 single point, with a search for lower states, in our DFT code, 3 runs (64 atoms): 67 to 118 s each on 8 vCPUs (AMD EPYC, Intel Xeon).", "r²SCAN+rVV10 single point of a reference in our DFT code, 2 runs (2 to 32 atoms): 3 to 7 s each on 8 vCPUs (AMD EPYC)."]}